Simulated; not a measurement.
{"material": "amorphous SiO₂/largely crystalline HfO₂ with an oxide layer of 75% Gd and 25% Be", "family": "dipole layers between amorphous silica and largely crystalline hafnia", "design": {"dopant": "Be", "codopant": "Gd", "share": 75}, "added_cations_1e14_per_cm2": {"Be": 1.81, "Gd": 5.44}, "method": "Learned potentials made this structure. NEP89 quenched the two films, and PET-MAD relaxed them, and then, with every mass set to 25 u, melted the middle of the stack at 5000 K, held it at 3200 K for 4.5 ps, cooled it to 1400 K in 9 ps and then to 100 K, and relaxed it. r²SCAN in VASP at 420 eV (PAW, Γ point, dipole correction) then relaxed it for up to 12 steps, towards 0.12 eV/Å. Atoms tagged 0 stayed where the potentials put them, and those tagged 2 moved as one body. A threshold shift is the vacuum step of a blank, which is the same stack with a layer of HfO₂, less this stack's. The learned potential is poor for open 4f shells, so it melted Y in place of Gd, and only the DFT relaxation tells the two apart. There Gd is trivalent, with its 4f electrons held in the core, so their levels are left out of the gap. Our DFT code has no PAW file of Eu, Gd or Yb with 4f in the core, so VASP calculated these cells. The undoped ones are our DFT code's.", "check_against_measurements": "This method missed its check: for six elements, differences between mean shifts were 0.32 V off, where 0.25 was allowed and predicting no change gives 0.44. That supports a large change's direction, and not its size. The other quantities are unchecked. No measured shift was compared for Be. Measured with Gd alone, in other stacks: about −0.35 V from a cap of unknown dose, though +0.11 V without the gate's silicon overlayer (Caraveo-Frescas et al., Applied Physics Letters, 2012).", "limits": "There is no silicon channel, gate metal or fixed charge, and the layer was put at the interface by hand. The potentials have no explicit long-range electrostatics. PET-MAD's energies favour large dipoles more than r²SCAN's do, so it probably exaggerates differences between layers. The slab's free faces can set its gap. The melt's height is fixed by an assumed volume for each oxide, which the added thickness mostly repeats.", "note": "This is one small glass. Its step scatters from glass to glass by 0.6 to 1.2 V, depending on the layer, so only the mean of many is a prediction. A state's shares are of its weight inside VASP's PAW spheres, and another division would give other shares.", "zero_of_the_shifts": "The blank only adds HfO₂ to HfO₂, which should shift nothing, yet its vacuum step lies 0.26 ± 0.05 V from that of the stack with no layer, for an unknown cause. So the zero of these shifts is unsure by about that much, and those from the blank were mostly more negative than the measured ones.", "threshold_shift_of_all_cells_V": {"mean": -0.339, "standard_error": 0.062, "cells": 125, "mean_from_the_stack_with_no_layer": -0.072}, "r2SCAN": {"vacuum_step_hafnia_less_silica_eV": -1.008, "slab_gap_eV": 4.369, "highest_filled_state_shares": {"O": 0.95, "Si": 0.01, "Hf": 0.03, "Gd": 0.02, "Be": 0.0}, "lowest_empty_state_shares": {"O": 0.15, "Si": 0.0, "Hf": 0.83, "Gd": 0.01, "Be": 0.0}, "threshold_shift_V": -0.581, "largest_force_left_eV_per_angstrom": 0.255, "dopants": {"Be": {"effective_coordination_number": 3.91, "oxygen_bond_angstrom": 1.634, "share_of_its_oxygens_on_Si": 0.12, "share_of_its_oxygens_on_Hf": 0.88}, "Gd": {"effective_coordination_number": 5.22, "oxygen_bond_angstrom": 2.304, "share_of_its_oxygens_on_Si": 0.41, "share_of_its_oxygens_on_Hf": 0.63}}, "Si_O_Si_bridges": 43, "oxygens_on_one_Si": 10, "O_O_bonds": 0}, "structure_from_the_learned_potentials": {"cell_angstrom": [10.5, 10.5, 29.0], "elements": "O Si O O Si O O O O O O O Si Si O O Si Si O O Si O O O O O O Si Si O Si Si O Si Si Si O Si O O O Si Si O O O O O Si Si O O Si Si O O O O O O Si O O O O Si O O O O Si O O O O Hf O O Hf O O O O O O O Hf O O O O O O Hf O O O O Hf O O O Hf Hf O O Hf Hf O O O O O O O O Hf O Hf O Hf Hf O Hf O Hf O Hf O Hf Hf O Hf O O Hf O Hf Hf O O Hf O Hf Gd Be O Gd Gd O O Gd Gd Gd O O O O O Be O O O", "tags": "1110101000100111000001001001111110110001010111110001001000010100101100101222221122111122212121221122121111222111111212221222212121112121222112111111111111111111111", "positions_angstrom": [[2.234, 5.329, 10.284], [5.431, 9.449, 14.208], [10.34, 1.508, 10.813], [10.174, 3.996, 5.478], [4.751, 2.468, 11.357], [6.128, 1.006, 5.955], [5.616, 1.524, 10.39], [4.032, 7.667, 8.579], [0.287, 7.834, 7.793], [8.171, 8.088, 8.143], [3.454, 1.583, 11.799], [9.475, 1.37, 5.869], [5.433, 10.312, 6.85], [2.961, 4.039, 9.679], [9.751, 8.636, 10.173], [8.703, 10.286, 11.974], [9.619, 8.668, 8.543], [2.504, 10.096, 7.111], [2.319, 4.42, 5.856], [2.261, 8.677, 6.309], [0.765, 8.012, 6.249], [7.08, 6.69, 10.309], [1.303, 0.606, 6.738], [10.314, 9.224, 5.638], [5.985, 4.367, 14.936], [5.412, 8.695, 6.532], [7.575, 3.194, 5.779], [2.474, 6.561, 11.269], [3.716, 10.48, 12.108], [4.278, 3.776, 10.561], [7.606, 6.379, 11.832], [8.793, 1.227, 11.176], [10.137, 4.076, 10.088], [4.936, 7.294, 7.275], [4.892, 6.684, 13.102], [0.584, 2.952, 10.816], [6.409, 2.52, 8.082], [6.594, 1.3, 9.143], [6.242, 6.45, 7.722], [1.894, 2.835, 9.847], [8.523, 5.543, 8.701], [9.462, 8.809, 11.785], [10.264, 0.127, 6.522], [8.056, 1.15, 9.751], [0.862, 3.276, 12.378], [5.068, 0.002, 12.994], [8.334, 7.736, 12.264], [2.42, 10.18, 13.009], [9.132, 2.937, 6.186], [0.816, 5.0, 6.11], [6.099, 10.469, 8.333], [2.114, 7.87, 10.398], [6.217, 2.586, 6.457], [9.75, 4.507, 8.575], [1.572, 6.447, 12.588], [9.269, 3.171, 7.79], [0.504, 5.069, 7.708], [4.152, 6.164, 6.398], [0.719, 6.55, 5.545], [4.001, 9.557, 10.787], [3.755, 4.588, 6.629], [4.018, 6.746, 11.729], [2.544, 9.824, 8.703], [3.454, 4.271, 8.192], [0.121, 8.806, 12.843], [7.463, 6.754, 8.715], [5.539, 2.937, 12.641], [8.181, 2.177, 12.324], [3.888, 0.28, 6.709], [4.923, 3.544, 6.13], [3.247, 8.709, 9.614], [9.679, 10.195, 7.985], [1.588, 5.609, 17.358], [2.9, 2.48, 21.502], [0.174, 2.472, 21.697], [4.304, 7.722, 21.992], [2.932, 0.723, 23.453], [8.184, 0.724, 23.454], [6.764, 3.22, 16.423], [1.627, 7.672, 18.942], [0.168, 5.968, 21.702], [8.178, 4.223, 23.468], [0.477, 6.764, 15.161], [6.078, 2.384, 18.933], [3.898, 9.681, 17.649], [4.292, 4.521, 19.807], [9.551, 4.219, 21.993], [2.928, 4.22, 23.463], [0.493, 0.717, 23.512], [6.828, 9.938, 14.817], [2.891, 5.966, 21.505], [3.903, 6.267, 14.292], [8.141, 5.966, 21.507], [8.513, 6.082, 19.383], [8.15, 2.482, 21.507], [0.174, 9.467, 21.694], [3.981, 0.614, 19.865], [4.18, 7.519, 19.896], [1.642, 2.471, 23.085], [8.18, 7.72, 23.458], [1.646, 4.033, 19.437], [5.739, 7.726, 23.522], [2.575, 5.847, 19.227], [0.702, 0.258, 16.921], [0.833, 2.081, 17.788], [6.766, 10.164, 18.508], [4.304, 4.223, 21.992], [6.892, 2.474, 23.09], [5.42, 9.471, 21.701], [5.437, 4.411, 17.457], [9.025, 0.85, 19.769], [9.454, 4.184, 19.832], [2.452, 0.714, 15.922], [1.54, 0.094, 18.966], [7.004, 4.724, 19.452], [0.489, 7.72, 23.517], [7.106, 3.842, 13.331], [5.744, 0.723, 23.515], [9.556, 7.718, 21.99], [5.737, 4.223, 23.521], [8.461, 9.494, 19.175], [4.31, 0.725, 21.989], [2.928, 7.719, 23.46], [6.888, 5.972, 23.093], [5.425, 2.475, 21.7], [7.957, 2.724, 19.444], [5.417, 5.974, 21.706], [2.939, 9.224, 19.35], [2.898, 9.47, 21.504], [5.513, 6.066, 18.948], [0.493, 7.357, 17.099], [8.492, 3.054, 17.538], [1.64, 9.467, 23.085], [1.659, 8.91, 16.289], [8.15, 9.47, 21.505], [2.28, 2.06, 19.326], [0.486, 4.218, 23.519], [9.561, 0.719, 21.987], [6.89, 9.471, 23.087], [3.916, 6.27, 17.728], [9.784, 9.281, 17.583], [1.636, 5.967, 23.089], [9.419, 7.804, 19.937], [5.193, 0.716, 18.032], [0.086, 4.053, 17.806], [4.856, 3.451, 18.666], [10.387, 0.846, 15.111], [1.806, 8.258, 14.061], [3.702, 4.905, 15.959], [5.666, 8.047, 13.404], [7.04, 7.346, 18.838], [8.376, 0.727, 14.192], [0.457, 5.037, 13.72], [1.762, 1.704, 14.117], [1.861, 3.822, 14.92], [9.478, 6.068, 17.633], [3.699, 2.501, 18.078], [6.234, 5.802, 12.622], [4.077, 9.188, 15.059], [3.19, 9.783, 16.189], [8.529, 5.138, 12.417], [5.774, 1.584, 16.329], [8.057, 2.849, 14.806]]}, "structure_after_r2SCAN": {"cell_angstrom": [10.5, 10.5, 29.0], "elements": "O Si O O Si O O O O O O O Si Si O O Si Si O O Si O O O O O O Si Si O Si Si O Si Si Si O Si O O O Si Si O O O O O Si Si O O Si Si O O O O O O Si O O O O Si O O O O Si O O O O Hf O O Hf O O O O O O O Hf O O O O O O Hf O O O O Hf O O O Hf Hf O O Hf Hf O O O O O O O O Hf O Hf O Hf Hf O Hf O Hf O Hf O Hf Hf O Hf O O Hf O Hf Hf O O Hf O Hf Gd Be O Gd Gd O O Gd Gd Gd O O O O O Be O O O", "tags": "1110101000100111000001001001111110110001010111110001001000010100101100101222221122111122212121221122121111222111111212221222212121112121222112111111111111111111111", "positions_angstrom": [[2.12, 5.32, 10.143], [5.641, 9.337, 13.896], [10.338, 1.498, 10.841], [10.174, 3.996, 5.478], [4.784, 2.547, 11.352], [6.128, 1.006, 5.955], [5.598, 1.592, 10.353], [4.032, 7.667, 8.579], [0.287, 7.834, 7.793], [8.171, 8.088, 8.143], [3.521, 1.625, 11.826], [9.475, 1.37, 5.869], [5.433, 10.312, 6.85], [2.919, 4.02, 9.651], [9.782, 8.616, 10.162], [8.788, 10.242, 12.004], [9.619, 8.668, 8.543], [2.504, 10.096, 7.111], [2.319, 4.42, 5.856], [2.261, 8.677, 6.309], [0.765, 8.012, 6.249], [7.107, 6.752, 10.301], [1.303, 0.606, 6.738], [10.314, 9.224, 5.638], [6.29, 4.231, 14.848], [5.412, 8.695, 6.532], [7.575, 3.194, 5.779], [2.463, 6.472, 11.188], [3.85, 10.515, 12.041], [4.214, 3.827, 10.578], [7.717, 6.396, 11.771], [8.802, 1.161, 11.199], [10.13, 4.045, 10.074], [4.936, 7.294, 7.275], [4.989, 6.596, 12.851], [0.59, 2.937, 10.798], [6.409, 2.52, 8.082], [6.594, 1.3, 9.143], [6.242, 6.45, 7.722], [1.886, 2.786, 9.812], [8.523, 5.543, 8.701], [9.568, 8.794, 11.787], [10.264, 0.127, 6.522], [8.041, 1.109, 9.784], [0.929, 3.292, 12.338], [5.254, 0.059, 12.861], [8.457, 7.706, 12.281], [2.566, 10.154, 12.923], [9.132, 2.937, 6.186], [0.816, 5.0, 6.11], [6.099, 10.469, 8.333], [2.168, 7.879, 10.445], [6.217, 2.586, 6.457], [9.75, 4.507, 8.575], [1.635, 6.316, 12.544], [9.269, 3.171, 7.79], [0.504, 5.069, 7.708], [4.152, 6.164, 6.398], [0.719, 6.55, 5.545], [4.092, 9.581, 10.72], [3.755, 4.588, 6.629], [4.05, 6.505, 11.539], [2.544, 9.824, 8.703], [3.454, 4.271, 8.192], [0.287, 8.771, 12.768], [7.463, 6.754, 8.715], [5.626, 3.039, 12.586], [8.169, 2.097, 12.35], [3.888, 0.28, 6.709], [4.923, 3.544, 6.13], [3.269, 8.717, 9.613], [9.679, 10.195, 7.985], [2.276, 5.741, 17.115], [3.615, 2.414, 21.215], [0.89, 2.406, 21.41], [5.019, 7.655, 21.705], [3.648, 0.657, 23.166], [8.899, 0.658, 23.166], [7.451, 3.29, 16.287], [2.316, 7.679, 18.796], [0.883, 5.902, 21.414], [8.893, 4.157, 23.18], [0.734, 6.81, 15.108], [6.848, 2.356, 18.495], [4.497, 9.754, 17.31], [4.994, 4.422, 19.571], [10.266, 4.153, 21.705], [3.643, 4.154, 23.175], [1.209, 0.651, 23.224], [7.069, 9.607, 14.55], [3.607, 5.9, 21.218], [4.136, 6.215, 14.149], [8.857, 5.9, 21.22], [9.224, 5.944, 19.153], [8.866, 2.416, 21.219], [0.89, 9.401, 21.406], [4.755, 0.578, 19.556], [4.889, 7.497, 19.648], [2.357, 2.405, 22.797], [8.896, 7.653, 23.17], [2.411, 4.012, 19.033], [6.455, 7.66, 23.235], [3.243, 5.87, 18.991], [1.164, 0.208, 16.85], [1.413, 1.998, 17.734], [7.348, 10.047, 18.275], [5.019, 4.157, 21.704], [7.608, 2.408, 22.802], [6.136, 9.405, 21.413], [6.141, 4.472, 17.294], [9.649, 0.736, 19.474], [10.163, 4.092, 19.587], [2.79, 0.7, 15.71], [2.246, 0.056, 18.792], [7.703, 4.632, 19.242], [1.205, 7.654, 23.23], [7.312, 3.839, 13.179], [6.459, 0.657, 23.227], [10.271, 7.651, 21.702], [6.452, 4.157, 23.234], [9.008, 9.331, 19.008], [5.025, 0.658, 21.701], [3.644, 7.653, 23.172], [7.603, 5.906, 22.805], [6.14, 2.409, 21.412], [8.736, 2.638, 19.161], [6.133, 5.908, 21.419], [3.656, 9.212, 19.074], [3.614, 9.404, 21.217], [6.221, 6.004, 18.802], [1.006, 7.372, 17.019], [9.209, 3.058, 17.266], [2.356, 9.401, 22.797], [2.128, 8.893, 16.193], [8.866, 9.404, 21.218], [3.005, 2.058, 19.028], [1.202, 4.152, 23.231], [10.276, 0.653, 21.7], [7.606, 9.405, 22.799], [4.614, 6.27, 17.561], [10.313, 9.188, 17.449], [2.352, 5.901, 22.801], [10.139, 7.683, 19.659], [5.906, 0.667, 17.693], [0.855, 4.0, 17.223], [5.584, 3.416, 18.414], [10.595, 0.746, 15.159], [2.06, 8.177, 13.928], [4.286, 4.895, 15.873], [5.661, 8.05, 12.885], [7.741, 7.292, 18.705], [8.452, 0.738, 14.365], [0.357, 5.006, 13.748], [1.814, 1.665, 13.979], [1.675, 3.73, 15.05], [10.094, 5.942, 17.395], [4.441, 2.461, 17.719], [6.381, 5.742, 12.55], [4.326, 9.072, 14.793], [3.582, 9.767, 15.955], [8.671, 5.144, 12.257], [6.889, 1.431, 15.985], [8.666, 3.25, 14.603]]}, "run_times": ["melt and quench of 2 cells with the learned potential PET-MAD, 64 runs (163 atoms): 2,070 to 7,181 s each on 4 vCPUs (AMD EPYC, Intel Xeon).", "r²SCAN relaxation in VASP, 127 runs (163 atoms): 736 to 7,932 s each on 16 vCPUs (AMD EPYC, Intel Xeon).", "HSE06 single point in VASP, 4 runs (163 atoms): 1,262 to 3,246 s each on 16 vCPUs (AMD EPYC)."]}